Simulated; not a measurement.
{"fragment": "AlCl3", "formula": "AlCl3", "covered_by": "Cl*, 12 in the cell, or 8.8 a nm²", "face": "γ-TiAl(110)", "about": "Part of a network of reactions for the thermal atomic layer deposition of TiAl on itself. The slab was cut from the crystal at rev-vdW-DF2's lattice (a = 2.808, c = 4.064 Å), and is 8.4 Å thick, with its lowest 57% of atoms held and Al outermost. Its indices are those of the usual four-atom cell, whose a is √2 times that one. In rev-vdW-DF2 it had the lowest surface energy, by only 1 to 3%, of 8 endings of 5 low-index faces that aren't polar, each in its smallest cell, at chemical potentials midway between those of the film's equilibria with its two neighbouring solids. In rev-vdW-DF2's tests of this slab with Cl, CO and an adatom, a finer k-mesh than the energies' moved an energy of adsorption by up to 0.02 eV (1.3%), a wider cell (where the site was the same) by 0.02 eV (1.4%), and more held layers by 0.09 eV (6.0%), where the percentages are of those energies' mean size. The film is taken to be this form of the crystal, though it may grow in another, or be amorphous. The clean slab has no moment in rev-vdW-DF2, but r²SCAN+rVV10 has a magnetic state that is 5 meV an atom lower, which isn't used.", "method": "Plane-wave PAW DFT in our DFT code. rev-vdW-DF2 made the structures and vibrations, from starts that learned potentials proposed, and r²SCAN+rVV10, optB88-vdW and RPBE are single points on those structures. optB88-vdW is close kin to rev-vdW-DF2, so their agreement shows little. RPBE has no dispersion, so it binds large fragments too weakly, to the slab and to each other. A star marks what is adsorbed. Energies are electronic, with no zero-point energy unless they say so. PET-MAD ran with D3 dispersion. The slab is Al48Ti36, with its lowest 48 atoms held, in a cell of 1.37 nm² by 30 Å, with a dipole correction. Its k-mesh is 2×2 shifted for structures and 3×3 for energies, which are extrapolated from a Gaussian smearing of 0.2 eV. Each energy had a search for lower electronic states. rev-vdW-DF2's also tested for a magnet, and the other methods have spin only where it found one. In a bond or a structure the slab's atoms are marked (s) and the layer's (l), and z is from the slab's highest atom under the layer alone. Atoms count as bonded within 1.22 times the sum of their covalent radii plus 0.1 Å, and hollows of different stacking aren't told apart. Wavenumbers are with the slab held still, so by the reduced mass the stretch of a bond to one of its atoms is too low, by up to about half where that atom is much the lighter. The layer is held still too, so the stretch of a heavy atom's bond to one of its light atoms can be several times too low. The layer's copies are spectators, and whatever the equation names is added to them. Every structure has that same count, which stay whole on the slab but are arranged anew, and its energy is taken against the layer alone, as its own search arranged it, which needn't be the lowest way. What is added can squeeze the spectators into the rest of a small cell, which can cost more than on a wide face at this coverage. Only a metal atom that is added, bare or in a complex, may bond to spectators, and not if one of its ligands is their like. Any other bond to one counts as another species, and so as another step. Whether such a layer would form, or last at a process's temperature, isn't tested here.", "the_layer_alone_in_rev-vdW-DF2": {"copies_by_their_bonds": {"Cl to 2 Al": 4, "Cl to 1 Al": 4, "Cl to 1 Al and 2 Ti": 2, "Cl to 2 Al and 2 Ti": 2}, "it_rebuilds_the_face": "It moves atoms of the slab by up to about 1.4 Å."}, "known_errors": ["Against 9 binding energies of H, O and small molecules on Ru, Rh and Ir, derived from measurements, the mean absolute error was 0.33 eV (29% of the mean size) in rev-vdW-DF2, 0.49 (43%) in r²SCAN+rVV10, 0.33 (29%) in optB88-vdW and 0.29 (25%) in RPBE. In rev-vdW-DF2, all of them were too strong. RPBE's error is mostly that of NH₃ and two alkanes, which it binds too weakly or not at all. In rev-vdW-DF2, 7 differences between them of over 0.2 eV (0.61 on average) were 25% off, and 100% had the right sign. So rev-vdW-DF2 missed our pass mark (0.2 eV and 25%, with differences under 50% off and 85% right in sign). Trends between faces are barely tested. No measured case had a halogen, a precursor or a large ligand, or was on Mo or a compound.", "In all 26 whole reactions that were checked against tabulated enthalpies (of metal halides, carbonyls and RuO₄), all four methods put the way from the gaseous precursor to the film too far uphill, by a mean 1.6 to 1.9 eV a molecule (47% to 57% of the mean size). Their spread doesn't show this error, and how it's shared among the steps is unknown.", "That check is of clean faces. Among spectators only two values were checked, water's binding among O on Ru and CO's barrier to burning among O on Rh (with 0.44 of a layer, against the measured 0.5), and the mean absolute error was 0.18 eV (20% of the mean size) in rev-vdW-DF2, 0.33 (37%) in r²SCAN+rVV10, 0.18 (21%) in optB88-vdW and 0.27 (30%) in RPBE. These are too few for a pass.", "A lower arrangement may exist. A fragment that is no step's reactant has seldom had such a start.", "Of 161 random states and tops on covered faces, a search twice as long from another seed found one lower by over 0.1 eV for 29 (18%), by 1.12 eV at most, and only a higher one for 25. It found one for 1 of the 2 that had none.", "In 14 random cases with no spin in the narrower cells, VASP's r²SCAN+rVV10 gave the saddles' heights over their two ends within 0.008 eV of this program's on average (1.0% of their mean size), and 0.04 eV at worst."], "search": "The learned potential PET-MAD relaxed 112 starts, and then 128 changes to the lowest. The starts brought the free molecule down onto the layer or into a hole in it, or took its poses from the clean face, so a lower form may lie behind a barrier. Some were set aside, as it bonded to a spectator (48 starts); one of the slab's atoms left its site (31 starts); a spectator rose out of contact with the slab (1 start). Another learned potential relaxed the lowest again. DFT relaxed 6 of the proposed structures.", "reaction": "AlCl3(g) → AlCl3*", "its_energy_eV": {"covered": {"rev-vdW-DF2": -0.83, "r²SCAN+rVV10": -1.09, "optB88-vdW": -0.61, "RPBE": 1.24, "range": "2.33 eV, 247% of their mean size (0.48 eV without RPBE)", "signs": "differ, but only by RPBE's"}, "clean": {"rev-vdW-DF2": -2.0, "r²SCAN+rVV10": -2.12, "optB88-vdW": -2.0, "RPBE": -1.22}}, "rise_from_the_clean_face_eV": {"rev-vdW-DF2": 1.18, "r²SCAN+rVV10": 1.03, "optB88-vdW": 1.39, "RPBE": 2.46, "range": "1.43 eV, 94% of their mean size (0.36 eV without RPBE)", "signs": "agree"}, "in_rev-vdW-DF2": {"bonded": "Al to 4 Al and 1 Ti; Cl to 1 Al (×3)", "bonded_on_the_clean_face": "Al to 4 Al and 1 Ti; Cl to 1 Al (×2)", "bonds_to_the_slab_Å": {"Al1–Al(s)": [2.68, 2.72, 2.75, 3.13], "Al1–Ti(s)": [2.73], "Cl2–Al(s)": [2.42], "Cl3–Al(s)": [2.38], "Cl4–Al(s)": [2.57]}, "own_bonds_Å": {"Al1–Cl2": 2.31, "Al1–Cl3": 2.32, "Al1–Cl4": 2.23}, "bader_charge_e": -1.21, "bader_charges_e": {"Al1": 1.29, "Cl2": -0.83, "Cl3": -0.83, "Cl4": -0.83}, "work_function_eV": {"the_layer_alone": 5.56, "with_it": 5.11}, "to_the_nearest_spectators_Å": ["Cl2–Cl(l) 3.24", "Cl2–Cl(l) 3.35", "Cl3–Cl(l) 3.55"], "structure_Å": "Al1 0.00 0.00 0.71; Cl2 -1.82 1.16 1.53; Cl3 -0.70 -1.88 1.87; Cl4 1.69 0.96 1.81; Ti(s) 0.10 -0.46 -1.98; Al(s) 1.91 -2.02 -0.71; Al(s) -1.32 -2.09 -0.41; Al(s) 2.19 0.85 -0.71; Al(s) -1.94 0.93 -0.88; Cl(l) -0.12 3.52 0.10; Cl(l) -4.78 0.74 0.01; Cl(l) -2.73 -4.78 1.56"}, "doubts": ["Some of these results are doubtful; see the notes after them."], "notes_on_the_results": {"doubts": ["AlCl3*, with the layer, moves an atom of the slab by about 1.87 Å, so it doesn't simply lie on the face as that was cut.", "In rev-vdW-DF2 3 of 6 starts of AlCl3* didn't stay as they were. The lowest of those bonded to a spectator, or changed or pushed off one, 0.11 eV above the given state.", "The layer itself may not last. In rev-vdW-DF2 a structure of it in which one of the slab's atoms left its site lay 0.17 eV lower, and was set aside."]}, "run_times": ["a search for a fragment's layers with the learned potential PET-MAD (108 atoms): 5,760 s on 16 vCPUs (AMD EPYC).", "anneals by molecular dynamics, and relaxations with a learned potential, and not DFT (96 atoms): 136 s on one shared H100.", "relaxations with a learned potential, and not DFT, 2 runs (96 to 100 atoms): 1 to 2 s each on one shared H100.", "rev-vdW-DF2 relaxation of a slab in our DFT code, 11 runs (96 to 100 atoms): 84 to 558 s each on 16 vCPUs (AMD EPYC, Intel Xeon).", "rev-vdW-DF2 single point on a slab in our DFT code, with a search for lower electronic states, 4 runs (96 to 100 atoms): 47 to 540 s each on 16 vCPUs (AMD EPYC).", "a search for a fragment's poses with the learned potential PET-MAD (88 atoms): 583 s on 16 vCPUs (AMD EPYC).", "a search for a fragment's poses among spectators with the learned potential PET-MAD (100 atoms): 1,877 s on 16 vCPUs (Intel Xeon).", "r²SCAN+rVV10 single point on a slab in our DFT code, with a search for lower electronic states, 2 runs (96 to 100 atoms): 293 to 347 s each on 16 vCPUs (AMD EPYC, Intel Xeon).", "optB88-vdW single point on a slab in our DFT code, with a search for lower electronic states, 2 runs (96 to 100 atoms): 51 to 66 s each on 16 vCPUs (AMD EPYC).", "RPBE single point on a slab in our DFT code, with a search for lower electronic states, 2 runs (96 to 100 atoms): 53 to 71 s each on 16 vCPUs (AMD EPYC).", "rev-vdW-DF2 force constants of an adsorbate by finite differences in our DFT code (100 atoms): 405 s on 16 vCPUs (AMD EPYC).", "rev-vdW-DF2 relaxation with a molecule's height held in our DFT code, with the learned potential PET-MAD choosing the steps (100 atoms): 852 s on 16 vCPUs (Intel Xeon)."]}